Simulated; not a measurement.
{"formula": "Sm4GaSbS9", "space_group": "Aea2", "property": "formation and cohesive energy", "units": {"formation energy": "eV per atom"}, "notes": ["The measured volume is a single paper's, mostly at room temperature, and other papers' can differ from it by 1 or 2%.", "These energies are for 0 K, without zero-point motion, and without spin–orbit coupling unless their method names it.", "The starting structure is a measured one from the Crystallography Open Database, with 60 atoms in the primitive cell.", "Our PAW files hold the 4f electrons of Sm in the core, as those of a trivalent ion, so its 4f moments and levels are left out unless a method treats that shell by name.", "A method without structure_from relaxed the crystal itself. Its time sums all of its runs on this crystal, with any search of magnetic orders. A method with structure_from starts from that ground state, whose runs its time leaves out, and so does one with relaxed_again_from, which then relaxes the crystal by its own method. Runs on elements and free atoms, which many crystals share, are mostly left out too. Machines differ, so like runs' times can differ severalfold. K-points are counted before symmetry."], "calculated": {"the local density approximation": [{"method": "LDA", "program": "our DFT code", "notes": ["Its PAW files were made for PBE, and in tests two programs' LDA formation energies typically differed by 0.01 eV per atom, and by 0.02 in oxides."], "values": {"formation energy": -1.634}, "volume_above_measured_percent": -4.8, "vCPU_hours": 2.9, "longest_run": "Our DFT code, LDA single point with band energies (60 atoms, 8 k-points, bands at 47 k-points): 4.1 min on 16 vCPUs (AMD EPYC)"}], "GGAs": [{"method": "BLYP", "program": "our DFT code", "values": {"formation energy": -1.58}, "volume_above_measured_percent": 11.0, "vCPU_hours": 3.3, "longest_run": "Our DFT code, BLYP relaxation (60 atoms, 8 k-points, 12 steps): 4.1 min on 16 vCPUs (AMD EPYC)"}, {"method": "PBE", "program": "VASP 6.6.1", "values": {"formation energy": -1.552}, "volume_above_measured_percent": 3.6}, {"method": "PBE", "program": "our DFT code", "values": {"formation energy": -1.557}, "volume_above_measured_percent": 3.5, "vCPU_hours": 4.7, "longest_run": "Our DFT code, PBE relaxation (60 atoms, 8 k-points, 8 steps): 4.6 min on 16 vCPUs (Intel Xeon)"}, {"method": "PBEsol", "program": "our DFT code", "values": {"formation energy": -1.601}, "volume_above_measured_percent": -2.0, "vCPU_hours": 6.1, "longest_run": "Our DFT code, PBEsol relaxation (60 atoms, 8 k-points, 10 steps): 7.9 min on 16 vCPUs (Intel Xeon)"}, {"method": "PBEsol", "program": "VASP 6.6.1", "values": {"formation energy": -1.597}, "volume_above_measured_percent": -2.0}, {"method": "revPBE", "program": "our DFT code", "values": {"formation energy": -1.49}, "volume_above_measured_percent": 6.5, "vCPU_hours": 5.5, "longest_run": "Our DFT code, revPBE relaxation (60 atoms, 8 k-points, 9 steps): 7.6 min on 16 vCPUs (Intel Xeon)"}, {"method": "RPBE", "program": "our DFT code", "values": {"formation energy": -1.482}, "volume_above_measured_percent": 7.8, "vCPU_hours": 4.3, "longest_run": "Our DFT code, RPBE relaxation (60 atoms, 8 k-points, 10 steps): 7.3 min on 16 vCPUs (Intel Xeon)"}], "GGAs with dispersion forces": [{"method": "BEEF-vdW", "program": "VASP 6.6.1", "values": {"formation energy": -1.595}, "volume_above_measured_percent": 4.7}, {"method": "optB86b-vdW", "program": "VASP 6.6.1", "values": {"formation energy": -1.662}, "volume_above_measured_percent": 0.2}, {"method": "optB88-vdW", "program": "VASP 6.6.1", "values": {"formation energy": -1.693}, "volume_above_measured_percent": 2.2}, {"method": "PBE+D3", "program": "our DFT code", "values": {"formation energy": -1.648}, "volume_above_measured_percent": -1.2, "vCPU_hours": 5.5, "longest_run": "Our DFT code, PBE+D3 single point with band energies (60 atoms, 8 k-points, bands at 36 k-points): 6.2 min on 16 vCPUs (Intel Xeon)"}, {"method": "rev-vdW-DF2", "program": "VASP 6.6.1", "values": {"formation energy": -1.656}, "volume_above_measured_percent": 0.4}, {"method": "revPBE+D3", "program": "our DFT code", "values": {"formation energy": -1.693}, "volume_above_measured_percent": -2.9, "vCPU_hours": 7.2, "longest_run": "Our DFT code, revPBE+D3 single point with band energies (60 atoms, 8 k-points, bands at 62 k-points): 9.8 min on 16 vCPUs (Intel Xeon)"}, {"method": "rVV10", "program": "VASP 6.6.1", "values": {"formation energy": -1.634}, "volume_above_measured_percent": 4.3}, {"method": "vdW-DF-cx", "program": "VASP 6.6.1", "values": {"formation energy": -1.656}, "volume_above_measured_percent": -1.4}, {"method": "vdW-DF2", "program": "VASP 6.6.1", "values": {"formation energy": -1.69}, "volume_above_measured_percent": 11.4}, {"method": "vdW-DF3-opt2", "program": "VASP 6.6.1", "values": {"formation energy": -1.661}, "volume_above_measured_percent": -0.2}], "meta-GGAs": [{"method": "LAK", "program": "VASP 6.6.1", "values": {"formation energy": -1.794}, "volume_above_measured_percent": 6.6}, {"method": "OFR2", "program": "VASP 6.6.1", "notes": ["In our tests this functional took one or more elements, which it isn't run on, to energies that seem too low by over 0.1 eV per atom. A compound could do the same."], "values": {"formation energy": -1.69}, "volume_above_measured_percent": -0.6}, {"method": "r²SCAN-L", "program": "VASP 6.6.1", "notes": ["In our tests this functional took one or more elements, which it isn't run on, to energies that seem too low by over 0.1 eV per atom. A compound could do the same."], "values": {"formation energy": -1.752}, "volume_above_measured_percent": 2.1}, {"method": "SCAN", "program": "VASP 6.6.1", "values": {"formation energy": -1.784}, "volume_above_measured_percent": 1.5}], "hybrid functionals": [{"method": "HSE06+D3", "program": "our DFT code", "values": {"formation energy": -1.846}, "volume_above_measured_percent": -3.5, "vCPU_hours": 28, "longest_run": "Our DFT code, HSE06+D3 relaxation (60 atoms, 4 k-points, 8 steps): 43 min on 32 vCPUs (AMD EPYC)"}, {"method": "HSEsol", "program": "our DFT code", "values": {"formation energy": -1.783}, "volume_above_measured_percent": -1.5, "vCPU_hours": 47, "longest_run": "Our DFT code, HSEsol relaxation (60 atoms, 4 k-points, 9 steps): 74 min on 32 vCPUs (Intel Xeon)"}, {"method": "r²SCAN0", "program": "our DFT code", "values": {"formation energy": -1.903}, "volume_above_measured_percent": 1.7, "vCPU_hours": 31, "longest_run": "Our DFT code, r²SCAN0 relaxation (60 atoms, 4 k-points, 6 steps): 27 min on 32 vCPUs (AMD EPYC)"}]}, "without_a_value": [{"methods": ["B3LYP in our DFT code"], "why": "It ran, and gave no value of this that we count. Its report says: Elemental Sb couldn't be calculated in B3LYP, so there is no formation energy."}, {"methods": ["HSE06 in VASP"], "why": "Our set-up doesn't run it."}, {"methods": ["AM05 in VASP"], "why": "It ran, and gave no value of this that we count. Its report says: Elemental S couldn't be calculated in AM05, so there is no formation energy."}, {"methods": ["r²SCAN in ABINIT"], "why": "Our set-up doesn't run it."}]}